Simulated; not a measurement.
{"formula": "Ba4HfO6", "space_group": "R-3c", "property": "large polarons", "method": {"name": "r²SCAN, by Fröhlich's model and Feynman's solution of it, from the band masses, the Born charges and the vibrations at Γ", "program": "dft", "known_error": "In our tests on six simple semiconductors and halides, the electrons' coupling lay within 20% of the value that follows from measurements in five (listed by Devreese, arXiv:cond-mat/0004497) and was half of it in CuCl (whose measured phonon we took from memory), and holes, edges of d or f bands and compounds of Pb, Bi or Po weren't tested."}, "notes": ["Spin–orbit coupling is left out. Where an edge is made of the levels of Hf, other than s levels, it can change that carrier's mass severalfold, and the other values change with the mass.", "Masses are in electron masses, at the polar phonons' energy from each band edge, and α is the Fröhlich coupling. The model leaves out short-range forces, which can trap a carrier whatever its α.", "The remaining notes are on the crystal's structure and ground state.", "The gap in r²SCAN is typically 20 to 30% too narrow, by our tests."], "values": {"electron_frohlich_coupling": 6.07, "electron_polaron_binding_meV": null, "electron_polaron_mass_m_e": null, "hole_frohlich_coupling": 3.97, "hole_polaron_binding_meV": 225, "hole_polaron_mass_m_e": 4.1, "mean_longitudinal_polar_phonon_meV": 54}, "structure": {"cell": {"a": 10.391, "c": 12.909}, "sites": [["Ba", "6a", 0, 0, 0.25], ["Ba", "18e", 0.3612, 0, 0.25], ["Hf", "6b", 0, 0, 0], ["O", "36f", 0.0229, 0.1762, 0.4043]], "relaxed_in": "r²SCAN", "starting_structure": "a calculated one from the Alexandria database"}, "ground_state": {"method": "r²SCAN", "program": "dft", "energy_above_hull_meV_per_atom": 58, "magnetic_order": "none"}, "notes_on_the_results": {"notes": ["ε∞ is 4.01 and ε₀ is 24.7, and 1/ε∞ − 1/ε₀, as a mean over directions, is 0.209. The longitudinal polar modes that screen most lie between 44 and 62 meV.", "Electrons, at Γ: the conductivity mass is 3.2, and α uses ⟨√m⟩² = 3.2. Summed over the polar modes, α is 6.07, and with a mean phonon of 54 meV the length √(ħ/2mω) is 4.7 Å. The polaron is bound by 367 meV, and its mass is 24. The polaron's binding and mass count as no value, since so strongly coupled a carrier may well trap itself and hop, which a large polaron's model doesn't describe.", "Holes, at Γ: the conductivity mass is 1.2, and α uses ⟨√m⟩² = 1.4. Summed over the polar modes, α is 3.97, and with a mean phonon of 54 meV the length √(ħ/2mω) is 7.2 Å. The polaron is bound by 225 meV, and its mass is 4.1. With the band's anisotropy, the coupling is taken to add to the polaron's mass as α = 4.75 would in a round band. By direction and band, the masses run from about 0.54 to 2.4 or more, so one mass stands for them only roughly."]}, "run_times": {"this_property": ["r²SCAN DFPT Γ-point phonons, permittivity and Born charges with their ground state (22 atoms, 3×3×3 k-mesh, further k-points of its own for the field's response): 9.1 min on 4 vCPUs (AMD EPYC 7R43).", "r²SCAN single point with band energies (22 atoms, 3×3×3 k-mesh, bands at 56 k-points): 15 s on 16 vCPUs (AMD EPYC).", "r²SCAN single point with band energies, 3 runs (22 atoms, 3×3×3 k-mesh): from 11 s (bands at 6 k-points) to 13 s (bands at 8 k-points) on 4 vCPUs, summing to 37 s.", "Together these used 43 vCPU-minutes."]}}